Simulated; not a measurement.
{"formula": "Yb2MgRuO6", "space_group": "R-3", "property": "relaxed structure and formation energy", "method": {"name": "r²SCAN", "program": "our DFT code", "known_error": "On oxides and halides in our tests, it missed measured formation enthalpies by 0.07 eV per atom and volumes by 1% on average. Its competing phases and elements may have used any of our builds. Put on one zero, their energies agreed within 0.13 meV per atom in nine of ten, but about one magnetic run in fifty ended in another state."}, "notes": ["A learned potential took the relaxation's first steps, and DFT finished it. No distortion of lower symmetry was looked for, except any that an order of spins or orbitals brings, so the crystal may be unstable against one.", "The values with spin–orbit coupling rest on a further run, with no atom moved and the spins started along c. All the others leave it out. In our tests on six compounds, our DFT code and VASP differed by 0.01 eV per atom on average in the coupling's effect on the formation energy.", "The hull is built from a list of measured and predicted phases of these elements, in the same method. Most of those were relaxed by a learned potential and then loosely by DFT, which in a few left the potential's cell as it was.", "In our tests the cohesive energies of 22 transition metals missed by 0.4 eV per atom on average, and a compound carries its elements' errors in proportion.", "Through its 9 O, Yb shares faces with 1 Mg and 1 Ru, edges with 6 Yb, 3 Mg and 3 Ru, and corners with 6 Yb. Through its 6 O, Mg shares faces with 2 Yb, edges with 6 Yb, and corners with 6 Ru. Through its 6 O, Ru shares faces with 2 Yb, edges with 6 Yb, and corners with 6 Mg.", "The formation energy is relative to fcc Yb, hcp Mg, hcp Ru and O₂ molecules.", "Our list of phases has no other structure of this formula, so none was compared.", "r²SCAN binds trivalent Yb too weakly, by about 0.6 eV for each Yb atom beyond its usual error, and divalent YbCl₂ by 0.4, in our tests against measurement. It also puts Yb's filled 4f levels too high, which narrows the gap of a compound of divalent Yb or closes it.", "Its gap is called direct or indirect in the zone of the magnetic cell, which is twice as large as the crystal's primitive cell and folds its bands.", "Beside the open 4f shell of trivalent Ce, Eu or Yb, the gap in r²SCAN usually opens at the 4f levels, and was 4 to 8 times too narrow in our tests on five oxides.", "The magnetic orders were compared without spin–orbit coupling, which is strong on Ru, and can change which is lowest.", "r²SCAN can choose the wrong magnetic order, or give one to a crystal that really has none."], "structure": {"cell": {"a": 5.522, "c": 13.058}, "sites": [["Yb", "6c", 0, 0, 0.2708], ["Mg", "3a", 0, 0, 0], ["Ru", "3b", 0, 0, 0.5], ["O", "18f", 0.0182, 0.4089, 0.2532]], "relaxed_in": "r²SCAN", "before_relaxation": {"source": "a calculated one from the Alexandria database", "space_group": "R-3", "cell": {"a": 5.51, "c": 13.032}, "sites": [["Yb", "6c", 0, 0, 0.2576], ["Mg", "3a", 0, 0, 0], ["Ru", "3b", 0, 0, 0.5], ["O", "18f", 0.0161, 0.4235, 0.251]]}}, "values": {"formation_energy_eV_per_atom": -2.635, "energy_above_hull_meV_per_atom": 75, "cohesive_energy_eV_per_atom": 5.55, "band_gap_eV": 0.18, "gap_is_direct": false, "least_direct_gap_eV": 0.19, "density_g_per_cm3": 8.2, "volume_Å3_per_atom": 11.5, "magnetic_order": "antiferromagnetic", "kind_of_order_is_decided_in_this_method": true, "net_moment_μB_per_formula_unit": 0.0, "formation_energy_with_spin_orbit_eV_per_atom": -2.652, "band_gap_with_spin_orbit_eV": 0.18, "dimensions_of_bonding": 3, "is_polar": false, "nearest_neighbours_Å": {"Ru–O": 1.96, "Mg–O": 2.06, "Yb–O": 2.22}, "neighbours": {"Yb": "9 O (3 at 2.22, 3 at 2.46 and 3 at 3.05 Å) and 1 Ru at 2.99 Å [3 more O at 3.32 Å]", "Mg": "6 O at 2.06 Å [MgO₆ octahedron, angles 84 to 96°]", "Ru": "6 O at 1.96 Å [RuO₆ octahedron]", "O": "1 Ru at 1.96 Å, 1 Mg at 2.06 Å and 3 Yb (1 at 2.22, 1 at 2.46 and 1 at 3.05 Å)"}, "shortest_distances_of_other_pairs_Å": {"Yb–Mg": 3.29, "Yb–Yb": 3.58, "Mg–Ru": 3.86}, "lowest_mixture_of_other_formulas": [{"formula": "Yb2Ru2O7", "space_group": "Fd-3m", "share_of_atoms": 0.55, "formation_energy_eV_per_atom": -2.269, "structure_is_from": "the Materials Project"}, {"formula": "Yb2O3", "space_group": "Ia-3", "share_of_atoms": 0.25, "formation_energy_eV_per_atom": -3.469, "structure_is_from": "the Materials Project"}, {"formula": "MgO", "space_group": "Fm-3m", "share_of_atoms": 0.2, "formation_energy_eV_per_atom": -2.973, "structure_is_from": "the Materials Project"}], "energy_above_that_mixture_meV_per_atom": 75}, "notes_on_the_results": {"notes": ["Spin–orbit coupling changes the gap by at most a third, and on average narrows the direct gaps by under a third of the least one, so the bands are taken not to be inverted by it."]}, "run_times": {"relaxation_and_ground_state": ["The learned potential PET-MAD, first guess at the structure, which DFT may not use (10 atoms): 8 s on 4 vCPUs (AMD EPYC).", "Our DFT code, r²SCAN single point, 12 runs: from 14 s (10 atoms, 162 k-points, light settings) to 38 s (10 atoms, 5×5×5 k-mesh, spin-polarised, light settings) on 4 vCPUs (Intel Xeon), summing to 5.0 min.", "Our DFT code, r²SCAN single point, 13 runs (spin-polarised): from 8 s (20 atoms, 108 k-points, light settings) to 1.7 min (20 atoms, 500 k-points) on 16 vCPUs, summing to 6.1 min.", "Our DFT code, r²SCAN relaxation, 5 runs (spin-polarised): from 16 s (10 atoms, 10×10×10 k-mesh, 6 steps) to 3.8 min (20 atoms, 500 k-points, 7 steps) on 16 vCPUs, summing to 5.6 min.", "Our DFT code, r²SCAN single point with band energies, 3 runs (20 atoms, spin-polarised): from 9 s (60 k-points, bands at 16 k-points) to 4.0 min (500 k-points, bands at 52 k-points) on 16 vCPUs, summing to 6.6 min.", "Our DFT code, r²SCAN+SOC single point with band energies, 2 runs (20 atoms, 60 k-points): 31 s (with a search for the band edges over many further k-points) and 1.7 min (bands at 16 k-points) on 16 vCPUs.", "Together these used 5.8 vCPU-hours."]}}